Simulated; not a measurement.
{"formula": "La6ZnIn5", "space_group": "Cmmm", "property": "plasma frequency and Fermi velocity", "method": {"name": "r²SCAN", "program": "The DFT code and BoltzTraP2 26.3.1", "known_error": "In our tests on 28 metals, its plasma frequencies missed the measured ones by 13% in the median and were mostly too high, most of all in the magnets Fe and FeSn, at 1.7 and 2.6 times the measured."}, "notes": ["BoltzTraP2 interpolated the bands from 4632 irreducible k-points. The sums over the Fermi surface are at 300 K, without spin–orbit coupling. The plasma frequency is Drude's, unscreened. All electrons are taken to have one mean free path λ, which isn't calculated. Correlations that make electrons heavier are left out."], "values": {"plasma_frequency_eV": 2.77, "rms_fermi_velocity_1e5_m_per_s": 3.78, "resistivity_times_mean_free_path_1e-16_ohm_m2": 29.4, "lowest_plasma_frequency_eV": 2.6, "highest_plasma_frequency_eV": 2.98, "resistivity_times_mean_free_path_along_best_axis_1e-16_ohm_m2": 28.9, "resistivity_times_mean_free_path_along_worst_axis_1e-16_ohm_m2": 30.1}, "structure": {"cell": {"a": 5.564, "b": 16.715, "c": 7.849}, "sites": [["La", "4k", 0, 0, 0.243], ["La", "8n", 0, 0.3367, 0.2451], ["Zn", "2b", 0.5, 0, 0], ["In", "2c", 0.5, 0, 0.5], ["In", "4i", 0, 0.1662, 0], ["In", "4j", 0, 0.1684, 0.5]], "relaxed_in": "r²SCAN", "starting_structure": "a calculated one from the Alexandria database"}, "ground_state": {"method": "r²SCAN", "program": "dft", "energy_above_hull_meV_per_atom": 23, "magnetic_order": "none"}, "notes_on_the_results": {"notes": ["The plasma frequency is 2.98 eV along b, 2.71 along c and 2.60 along a, with a root mean square of 2.77. On their own k-mesh, these sums have 0.63 states per eV and atom at the Fermi level.", "The resistivity times λ is 28.9 × 10⁻¹⁶ Ω m² along b, 29.2 along a and 30.1 along c, with a harmonic mean of 29.4."]}, "run_times": {"this_property": ["r²SCAN single point with band energies, 13 runs (12 atoms, 144 k-points): from 14 s (bands at 45 k-points) to 1.8 min (bands at 1,544 k-points) on 16 vCPUs (AMD EPYC), summing to 11 min.", "BoltzTraP2, band interpolation and Boltzmann transport, 5 runs (12 atoms): from 3 s (8 bands, 45 irreducible k-points) to 27 s (9 bands, 1,734 irreducible k-points) on 4 vCPUs (AMD EPYC), summing to 51 s.", "BoltzTraP2, band interpolation and Boltzmann transport (12 atoms, 9 bands, 4,632 irreducible k-points): 64 s on 32 vCPUs (AMD EPYC).", "Together these used 3.6 vCPU-hours."]}}